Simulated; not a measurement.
{"formula": "ZrMn2Ge2", "space_group": "I4/mmm", "property": "relaxed structure and formation energy", "method": {"name": "r²SCAN", "program": "dft", "known_error": "On magnetic metals in our tests, it missed measured formation enthalpies by 0.08 eV per atom and volumes by 2% on average. Its competing phases and elements may have used any of our builds. Put on one zero, their energies agreed within 0.13 meV per atom in nine of ten, but about one magnetic run in fifty ended in another state."}, "notes": ["A learned potential took the relaxation's first steps, and DFT finished it. No distortion of lower symmetry was looked for, except any that an order of spins or orbitals brings, so the crystal may be unstable against one.", "The hull is built from a list of measured and predicted phases of these elements, in the same method. Most of those were relaxed by a learned potential and then loosely by DFT, which in a few left the potential's cell as it was.", "In our tests the cohesive energies of 22 transition metals missed by 0.4 eV per atom on average, and a compound carries its elements' errors in proportion.", "The states at the Fermi level are averaged over about 0.1 eV.", "The formation energy is relative to ω-Zr (lower in r²SCAN than its usual form), antiferromagnetic δ-Mn (lower in r²SCAN than its usual form) and diamond Ge.", "Our list of phases has no other structure of this formula, so none was compared.", "r²SCAN can give a metal moments that are too large, or that the real one lacks, and can choose the wrong order."], "structure": {"cell": {"a": 3.778, "c": 10.968}, "sites": [["Zr", "2a", 0, 0, 0], ["Mn", "4d", 0, 0.5, 0.25], ["Ge", "4e", 0, 0, 0.3893]], "relaxed_in": "r²SCAN", "before_relaxation": {"source": "a calculated one from the Open Quantum Materials Database", "space_group": "I4/mmm", "cell": {"a": 3.806, "c": 10.732}, "sites": [["Zr", "2a", 0, 0, 0], ["Mn", "4d", 0, 0.5, 0.25], ["Ge", "4e", 0, 0, 0.3862]]}}, "values": {"formation_energy_eV_per_atom": -0.422, "energy_above_hull_meV_per_atom": 69, "cohesive_energy_eV_per_atom": 4.4, "band_gap_eV": 0.0, "states_at_fermi_level_per_eV_per_atom": 0.47, "unenhanced_sommerfeld_coefficient_mJ_per_K2_per_mol_of_atoms": 1.12, "density_g_per_cm3": 7.35, "volume_Å3_per_atom": 15.65, "magnetic_order": "ferromagnetic", "kind_of_order_is_decided_in_this_method": true, "net_moment_μB_per_formula_unit": 4.93, "dimensions_of_bonding": 3, "is_polar": false, "nearest_neighbours_Å": {"Ge–Ge": 2.43, "Mn–Ge": 2.43, "Zr–Ge": 2.93}, "neighbours": {"Zr": "8 Ge at 2.93 Å, 8 Mn at 3.33 Å and 4 Zr at 3.78 Å", "Mn": "4 Ge at 2.43 Å, 4 Mn at 2.67 Å and 4 Zr at 3.33 Å", "Ge": "1 Ge at 2.43 Å, 4 Mn at 2.43 Å and 4 Zr at 2.93 Å"}, "lowest_mixture_of_other_formulas": [{"formula": "ZrMnGe", "space_group": "P-62m", "share_of_atoms": 0.45, "formation_energy_eV_per_atom": -0.711, "structure_is_by_analogy": true}, {"formula": "Mn5Ge3", "space_group": "P6_3/mcm", "share_of_atoms": 0.4, "formation_energy_eV_per_atom": -0.193, "structure_is_from": "the Materials Project"}, {"formula": "ZrGe2", "space_group": "Cmcm", "share_of_atoms": 0.15, "formation_energy_eV_per_atom": -0.625, "structure_is_from": "the Materials Project"}], "energy_above_that_mixture_meV_per_atom": 69}, "run_times": {"relaxation_and_ground_state": ["The learned potential PET-OMat, first guess at the structure, which DFT may not use (5 atoms): 8 s on 4 vCPUs (AMD EPYC).", "r²SCAN single point, 21 runs: from 5 s (5 atoms, 147 k-points, spin-polarised) to 38 s (20 atoms, 98 k-points, spin-polarised, light settings) on 4 vCPUs (AMD EPYC), summing to 4.4 min.", "r²SCAN single point, 5 runs (spin-polarised): from 10 s (10 atoms, 288 k-points, light settings) to 20 s (20 atoms, 128 k-points, light settings) on 16 vCPUs (AMD EPYC), summing to 71 s.", "r²SCAN relaxation, 2 runs (5 atoms, 512 k-points, spin-polarised, 6 steps): 15 to 28 s each on 4 vCPUs (AMD EPYC).", "r²SCAN relaxation, 4 runs (10 atoms, spin-polarised, 6 steps): from 12 s (256 k-points) to 19 s (240 k-points) on 16 vCPUs (AMD EPYC), summing to 60 s.", "r²SCAN single point with band energies (5 atoms, 1,176 k-points, bands at 256 k-points, spin-polarised): 12 s on 16 vCPUs (AMD EPYC).", "Together these used 59 vCPU-minutes."]}}